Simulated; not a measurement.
{"formula": "Ce2O2Te", "space_group": "I4/mmm", "property": "lattice thermal conductivity", "of": {"temperature_K": 300}, "method": {"name": "the phonons' Boltzmann equation with three-phonon, four-phonon and isotope scattering but none by spins, and wave-like tunnelling between branches, on forces from r²SCAN", "program": "The DFT code, phono3py 4.13 and FourPhonon 1.3, with our own scripts for the force constants", "known_error": "Our test against measurement left out runs that failed such a check."}, "notes": ["Wavevectors q are in the reciprocal axes of the conventional cell.", "The values leave out spin–orbit coupling.", "The remaining notes are on the crystal's structure and ground state.", "r²SCAN leaves the 4f electron of trivalent Ce at the Fermi level, which can make an insulator a metal. A partly filled 4f shell has several states in r²SCAN, and a calculation can end in one that is up to 0.1 eV per atom above the lowest.", "Beside the open 4f shell of trivalent Ce, Eu or Yb, the gap in r²SCAN usually opens at the 4f levels, and was 4 to 8 times too narrow in our tests on five oxides.", "r²SCAN can choose the wrong magnetic order, or give one to a crystal that really has none."], "caution": "Some of these results are doubtful; see the notes after them.", "structure": {"cell": {"a": 4.079, "c": 12.968}, "sites": [["Ce", "4e", 0, 0, 0.3414], ["O", "4d", 0, 0.5, 0.25], ["Te", "2a", 0, 0, 0]], "relaxed_in": "r²SCAN", "starting_structure": "a measured one from the Crystallography Open Database"}, "values": {"conductivity_W_per_m_K": null}, "ground_state": {"method": "r²SCAN", "program": "dft", "energy_above_hull_meV_per_atom": 0, "magnetic_order": "ferromagnetic", "kind_of_order_is_decided_in_this_method": false}, "notes_on_the_results": {"notes": ["The conductivity isn't settled, since the fitted force constants miss the cubic forces by 26.2%, where the limit is 25%. That is a failure of the fit, which in a magnet or a metal can come of the electrons changing their state as the atoms move.", "The solution itself came to 4.47 W/(m K), as a mean over directions. That and the figures below may be far off, and count as no values. The force constants were fitted to the forces in 62 randomly displaced supercells, without the long-range forces of Born charges, for which the crystal's gap in r²SCAN is too narrow.", "By direction, the solution came to 5.71 W/(m K) in the plane of a and b, and 1.99 along c.", "The forces are those of the ferromagnetic state that was calculated, at 0 K. Its spins then have less symmetry than the crystal, so the fit averages the force constants over their domains, and misses the harmonic forces by 4.4%. Heat that the spins carry is left out, and so is their scattering of phonons. That scattering would lower the lattice's part, above all where the spins are disordered. In our test at 300 K, MnF₂, MnO and MnTe, and NiO and Fe₂O₃ with a U, came out at 0.7 to 1.4 times their measured conductivities, but Cr₂O₃ at 3.4 times.", "The heat capacity is 1.73 MJ/(m³ K). In displacements as large as classical thermal motion's, the cubic forces are 16% of the harmonic ones. The strongest bonds set that figure, which says little of a loosely held atom. Over all the modes, most of which carry little heat, the phonons' widths are on average 3.1% of their frequencies. Four-phonon collisions make 14% of the scattering of those that carry the heat.", "Half of the heat is carried by phonons below 63 cm⁻¹, and nine tenths below 312, in a spectrum that reaches 498 and whose widest gap runs from 195 to 232. Half is carried by free paths of over 13 nm, in modes that hold 4.7% of the heat capacity. Half is carried by phonons that are faster than 2.2 km/s, and half by those that live longer than 7.1 ps. These medians follow whichever modes still carry the heat, so more scattering can raise them. Those figures are of the mean over directions. In the worst one, half of the heat is carried by modes that hold 0.33% of the heat capacity, and the carriers' velocities have a median component that way of 1.7 km/s, and their lifetimes a median of 15 ps. In the best, those are 3.9%, 1.7 km/s and 6.5 ps.", "By frequency, in steps of 50 cm⁻¹ from zero, the shares of the heat are 38, 38, 7, 2, 0, 4, 6 and 2%, with 3% above 400. By branch, counted from the lowest at each wavevector, the first 6 carry 17, 24, 23, 6, 4 and 3%, and the other 9 together 23%.", "These are the 8 modes with the largest shares of the heat on this mesh of 2,890 wavevectors, each with its number of equivalent wavevectors, its frequency, speed and lifetime, and their joint share: branch 3 at q = (1/17, 0, 0), ×4, 22 cm⁻¹, 4.5 km/s, 93 ps, 4.4%; branch 1 at q = (1/17, 0, 1/5), ×8, 15 cm⁻¹, 2.2 km/s, 120 ps, 2.6%; branch 3 at q = (0, 0, 1/5), ×2, 19 cm⁻¹, 3.7 km/s, 99 ps, 1.8%; branch 2 at q = (1/17, 0, 0), ×4, 14 cm⁻¹, 2.8 km/s, 75 ps, 1.4%; branch 3 at q = (1/17, 1/17, 0), ×4, 30 cm⁻¹, 4.2 km/s, 34 ps, 1.2%; branch 2 at q = (1/17, 1/17, 0), ×4, 20 cm⁻¹, 2.7 km/s, 79 ps, 1.1%; branch 3 at q = (2/17, 1/17, 1/5), ×16, 48 cm⁻¹, 3.4 km/s, 14 ps, 1.1%; branch 3 at q = (2/17, 0, 1/5), ×8, 45 cm⁻¹, 3.9 km/s, 21 ps, 1.0%. The modes nearest Γ also stand for the longer waves that the mesh misses, so their shares, and those of the lowest frequencies, depend on the mesh.", "It would be 21% higher without four-phonon scattering, 1% higher with one isotope of each element, and 7% lower by relaxation times, which treat every collision as resisting the flow. Tunnelling between modes gives 3% of it, or 0.15 W/(m K), which is left out of the shares of the heat above. Our own correction for the longest sound waves, which phono3py's mesh samples poorly, gives 6% of the conductivity. In grains of 100 nm, whose walls scatter every phonon, it is 3.51 W/(m K), or 79% as much. That includes 0.15 W/(m K) of tunnelling, which was calculated again with the walls' scattering added to the modes' widths. Of the heat in those grains, tunnelling aside, half is carried below 74 cm⁻¹ and nine tenths below 325, and the lowest three branches carry 55%. With tunnelling, the conductivity within such a grain is 4.62 W/(m K) along a, 4.62 along b and 1.28 along c. Tunnelling isn't calculated again for the mean values without four-phonon scattering and with one isotope of each element, but is held at 0.15 W/(m K).", "By the fitted force constants, the lowest optical mode at Γ is 66 cm⁻¹, moving the atoms mostly perpendicular to c, with 70% of its kinetic energy on Te and 30% on Ce; and the lowest mode of the waves that double the cell, at the zone-boundary point q = (0, 0, 1), is 20 cm⁻¹, moving the atoms mostly perpendicular to c, with 95% of its kinetic energy on Ce. Under 40 cm⁻¹ the fit can be off by tens of cm⁻¹, and can hide a weak instability. A mode can be low because its atoms are heavy, so these shares needn't show which atom is held most loosely.", "Its harmonic spectrum, by frozen waves, isn't settled, since shifts of the atoms by about 0.003 Å changed the energy or the moments by more than harmonic forces allow. So its stability isn't known, and the same may have spoilt the numbers here.", "The remaining notes are on the crystal's structure and ground state.", "A distortion to a lower symmetry strains the crystal by up to 0.6% and shifts atoms by up to 0.03 Å, which is averaged out in the structure that is given."]}, "run_times": {"this_property": ["Drawing of randomly displaced supercells: 1 s on 4 vCPUs (AMD EPYC).", "r²SCAN single point, 66 runs (spin-polarised): from 2.0 min (30 atoms, 3×3×3 k-mesh) to 26 min (50 atoms, 60 k-points) on 16 vCPUs (AMD EPYC), summing to 12 h.", "phono3py and FourPhonon, phonon Boltzmann transport with three-phonon scattering and randomly sampled four-phonon processes, after a fit of force constants to given forces (5 atoms, 2,890 three-phonon q-points): 2.2 min on 16 vCPUs (Intel Xeon).", "Together these used 198 vCPU-hours."]}}